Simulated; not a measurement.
{"formula": "BiU3O4", "space_group": "P4/mmm", "property": "optical response and colour of a metal", "method": {"name": "r²SCAN+U (U = 1 eV on uranium)", "program": "dft", "known_error": "In our tests on 21 metals, its reflectance near 633 nm missed the measured one by 4 percentage points in the median, but by 19 to 28 in copper, TiN and AuAl₂, and in an earlier test by 38 in VN."}, "notes": ["The spectrum is that of independent particles, without local fields or spin–orbit coupling. The free electrons' damping isn't calculated, but taken as 0.1 eV. The transitions between bands are smeared by 0.1 eV, and their lifetimes, which would smooth peaks and dips, are left out.", "A reflectance is a flat surface's at normal incidence, and the colour is that of its mirror reflection in daylight. They and ε are means over polarisations. The film is free-standing and has that mean ε, and the sunlight is AM1.5G. The sphere is far smaller than the wavelength, and a value for a range is a mean over photon energy. The dip is the lowest clear local minimum from 390 to 750 nm, and its place is only rough.", "The lowest plasmon is taken as the first energy at which ε₁ rises through zero with an ε₂ under 2, or under 5 if that zero is sharp. The strongest peak of energy loss can lie far higher. Over 8 eV ε₁ often grazes zero, so the plasmon can be many eV wide, and another zero could have counted. Its energy hasn't been tested against measurement.", "The remaining notes are on the crystal's structure and ground state.", "An order of f orbitals can distort a crystal far more here than it really does.", "r²SCAN+U can choose the wrong magnetic order, or give one to a crystal that really has none."], "caution": "The crystal's structure or ground state is in some doubt; see the notes after the results.", "values": {"unscreened_plasma_energy_of_free_electrons_eV": 2.25, "polarisation_of_plasmon_and_onset": "across c", "lowest_plasmon_eV": 15.31, "interband_onset_eV": null, "reflectance_percent": {"450 nm": 24, "550 nm": 24, "633 nm": 26, "650 nm": 27}, "permittivity_at_633_nm": {"ε1": 3.7, "ε2": 5.1}, "dip_in_reflectance": {"wavelength_nm": 480, "reflectance_percent": 23}, "interband_ε2": {"0.5 eV": 20, "0.75 eV": 15, "1 eV": 7.9, "1.25 eV": 9.0, "1.5 eV": 5.2, "2 eV": 4.8, "3 eV": 5.0, "5 eV": 6.1}, "colour_CIELAB": {"L*": 56, "a*": 2, "b*": 0, "C*": 2}, "sunlight_absorbed_by_an_opaque_piece_percent": 67, "daylight_through_a_10_nm_film_percent": 62, "width_of_hyperbolic_range_eV": null, "absorption_of_a_small_sphere_in_water_um2_per_um3": {"400 to 700 nm": 13, "700 to 1350 nm": 10}, "mean_interband_ε2_from_800_to_2500_nm": 11}, "structure": {"cell": {"a": 3.949, "c": 9.413}, "sites": [["Bi", "1a", 0, 0, 0], ["U", "1b", 0, 0, 0.5], ["U", "2h", 0.5, 0.5, 0.2233], ["O", "4i", 0, 0.5, 0.3544]], "relaxed_in": "r²SCAN+U (U = 1 eV on uranium)", "starting_structure": "a guess, made by putting other elements into another crystal's structure, and relaxing or resizing it with learned potentials"}, "ground_state": {"method": "r²SCAN+U", "program": "dft", "energy_above_hull_meV_per_atom": 4, "magnetic_order": "ferromagnetic"}, "notes_on_the_results": {"notes": ["The free electrons' plasma energy is 2.25 eV (2.7 across c and 0.8 along c). The plasmon is given for light polarised across c, where the crystal conducts best. That polarisation's ε₁ first rises through zero at 1.06 eV, but with an ε₂ of 9.7 that is too damped to count as a plasmon. The lowest zero that is sharp, or has little loss, is the plasmon at 15.31 eV.", "Up to 8 eV, the mean ε₂ of the transitions between bands has local peaks of 6.9 at 3.9 eV and 6.4 at 5.1 eV. For light polarised across c, the ε₂ of the transitions between bands is already over 1 at 0.3 eV, the lowest energy that is looked at, so no onset is given. A clear window, in which it stays under 1 just above the plasmon, is looked for only where the plasmon lies under 5 eV.", "At 633 nm, depending on the polarisation, the reflectance runs from 23 to 29%, a contrast of 6 points.", "Between 0.5 and 5 eV, a small sphere of it in water absorbs with its most prominent peak at 1.92 eV, where its cross-section for each volume is 15 μm² per μm³ and ε is 1.0 + 5.0i for the polarisation that absorbs most. By 5 eV that cross-section has risen further, to 37. The sphere's plasmon needs ε₁ near −3.5 and a small ε₂.", "From 0.87 eV to 1.00 eV the crystal is hyperbolic: ε₁ is negative for one polarisation and positive for another, and in both larger in size than ε₂. The loss matters least at 0.92 eV, where ε is −5.8 + 11i across c and 7.8 + 7.1i along c. Its lower end is set by the negative ε₁, and just beyond it ε is −19 + 19i across c. Its upper end is set by the negative ε₁, and just beyond it ε is −9.8 + 10i across c.", "These are the figures of the magnetic order that is given, and can change much with that order. The plasma energy and colour can be far off if the moments are false. Correlation, which makes the electrons of a narrow f band heavier, is left out, so the real plasma energies are probably lower. Its magnetic order, with its orbitals, has less symmetry than the structure, and so adds to any difference between polarisations. Domains, or warmth, would average that part out. r²SCAN+U misplaces the f levels of uranium, so the transitions from or to them are unreliable.", "The order of its spins splits polarisations that the structure makes alike, so its contrast between polarisations and any hyperbolic range may owe something to that order, and aren't given as values.", "The remaining notes are on the crystal's structure and ground state.", "The search of magnetic orders also led to another form, with space group C2/m and 18.35 Å³ per atom, which is 5 meV per atom lower, and which the energy above the hull doesn't count.", "The ground state's moments on uranium are the spins alone, without the orbital moments that spin–orbit coupling brings. The real moments on uranium, and their order, may be quite different, and in many such metals they vanish.", "An order of the f orbitals strains the crystal by up to 2.0% and shifts atoms by up to 0.04 Å, which is averaged out in the structure that is given.", "The crystal comes out as a metal with its U, which suits insulators: a U favours moments, and an order of charges or orbitals that would open a gap can be missed.", "Spin–orbit coupling takes the ground state's density of states at the Fermi level from 0.37 to 0.46 per eV per atom."]}, "run_times": {"this_property": ["r²SCAN+U single point with independent-particle optics (8 atoms, 648 k-points, 80 empty bands, k·p interpolation between the k-points, spin-polarised): 2.0 h on 16 vCPUs (AMD EPYC)."]}}